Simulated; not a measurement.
{"formula": "Sr3Zn9Ga2", "space_group": "Immm", "property": "electric field gradients and quadrupole couplings", "method": {"name": "r²SCAN", "program": "dft", "known_error": "In our tests on 74 crystals, 83 quadrupole couplings of various elements lay typically 10% from the measured ones, and within 25% four times in five, though small ones can be far off."}, "notes": ["The gradients are for atoms at rest. Vzz is the tensor's principal value of largest size. A coupling is the size of eQVzz/h, for the isotope's tabulated quadrupole moment Q (Stone, IAEA, INDC(NDS)-0833, 2021). A site's number counts its element's sites in the structure's order."], "caution": "Some of these results are doubtful; see the notes after them.", "values": {"sites": {"Sr1": {"Vzz_1e21_V_per_m2": 3.35, "asymmetry": 0.75, "isotope": "87Sr", "quadrupole_coupling_size_MHz": 24.7, "highest_NQR_line_MHz": 3.93}, "Sr2": {"Vzz_1e21_V_per_m2": -3.62, "asymmetry": 0.35, "isotope": "87Sr", "quadrupole_coupling_size_MHz": 26.7, "highest_NQR_line_MHz": 4.4}, "Zn1": {"Vzz_1e21_V_per_m2": -3.81, "asymmetry": 0.81, "isotope": "67Zn", "quadrupole_coupling_size_MHz": 11.2, "highest_NQR_line_MHz": 3.07}, "Zn2": {"Vzz_1e21_V_per_m2": 1.91, "asymmetry": 0.03, "isotope": "67Zn", "quadrupole_coupling_size_MHz": 5.64, "highest_NQR_line_MHz": 1.69}, "Zn3": {"Vzz_1e21_V_per_m2": -2.52, "asymmetry": 0.49, "isotope": "67Zn", "quadrupole_coupling_size_MHz": 7.45, "highest_NQR_line_MHz": 2.14}, "Ga": {"Vzz_1e21_V_per_m2": -3.34, "asymmetry": 0.54, "Vzz_axis": "along c", "isotope": "69Ga", "quadrupole_coupling_size_MHz": 13.8, "highest_NQR_line_MHz": 7.24}}}, "structure": {"cell": {"a": 4.387, "b": 9.792, "c": 13.074}, "sites": [["Sr", "2a", 0, 0, 0], ["Sr", "4i", 0, 0, 0.3036], ["Zn", "2d", 0.5, 0, 0.5], ["Zn", "8l", 0, 0.2835, 0.1277], ["Zn", "8l", 0, 0.3551, 0.3326], ["Ga", "4h", 0, 0.211, 0.5]], "relaxed_in": "r²SCAN", "starting_structure": "a calculated one from the Alexandria database"}, "ground_state": {"method": "r²SCAN", "program": "dft", "energy_above_hull_meV_per_atom": 94, "magnetic_order": "none"}, "notes_on_the_results": {"notes": ["By Löwdin's projections, Ga's p orbital along the axis of Vzz holds 1.11 electrons, and the two across it 1.04 each on average. These counts move charge from anions to cations, so they compare only between sites with like neighbours, and to about 0.03 electron. In our tests an imbalance of under 0.2 electron followed the gradient poorly.", "At Sr1, Sr2, Zn1, Zn2 and Zn3, a coarser mesh of k-points may change the gradient by up to a quarter, or by 0.04 × 10²¹ V/m² where it is small.", "Where the asymmetry is near 1, Vzz's sign and axis say little."]}, "run_times": {"this_property": ["r²SCAN single point with electric field gradients, 2 runs (14 atoms): 21 s (324 k-points) and 34 s (675 k-points) on 16 vCPUs (Intel Xeon).", "r²SCAN single point (14 atoms, 324 k-points): 29 s on 16 vCPUs (Intel Xeon).", "Together these used 22 vCPU-minutes."]}}